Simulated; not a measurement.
{"formula": "Ba3MnHf2O9", "space_group": "P-3m1", "property": "electronic permittivity and Born charges", "method": {"name": "HSE06 perturbation theory, with the ions held, on the structure from r²SCAN+U (U = 1.7 eV on Mn), in its magnetic order and averaged over that order's domains", "program": "dft", "known_error": "In our tests of HSE06 on 15 magnetic insulators, beside four in which it gave no value or didn't finish, the electronic permittivity was typically 6% from the measured one, and no crystal's mean error was much over 10%, except in two compounds of Eu, whose values were 20 and 51% too high."}, "notes": ["The indices and the reflectance, at normal incidence, hold well below the gap and above the vibrations, and the polarisability is by Clausius and Mossotti's relation. A single permittivity is a mean over directions, and the single index and the reflectance follow from the mean electronic permittivity. The principal indices are listed lowest first, and the birefringence is their spread.", "Tensors have x along a and y in the plane of a and b, and a Born tensor is that of the atom at its site's listed position, with a row for each direction of the field. An element's sites are numbered in the structure's order.", "The structure's stability wasn't tested in HSE06.", "The values leave out spin–orbit coupling.", "The remaining notes are on the crystal's structure and ground state.", "In our tests on oxides, the gap in r²SCAN with a U missed measured ones by 0.5 eV on average, and was about as often too wide as too narrow.", "r²SCAN+U can choose the wrong magnetic order, or give one to a crystal that really has none."], "caution": "Some of these results are doubtful; see the notes after them.", "structure": {"cell": {"a": 5.765, "c": 7.068}, "sites": [["Ba", "1a", 0, 0, 0], ["Ba", "2d", "1/3", "2/3", 0.3369], ["Mn", "1b", 0, 0, 0.5], ["Hf", "2d", "1/3", "2/3", 0.8252], ["O", "3e", 0.5, 0, 0], ["O", "6i", 0.1597, 0.8403, 0.6581]], "relaxed_in": "r²SCAN+U (U = 1.7 eV on Mn)", "starting_structure": "a calculated one from the Alexandria database"}, "values": {"electronic_permittivity": 4.88, "refractive_index": 2.21, "principal_refractive_indices": [2.205, 2.212, 2.212], "birefringence": 0.008, "reflectance_below_the_gap": 0.142, "electronic_polarisability_Å3_per_formula_unit": 27.4, "electronic_permittivity_tensor": [[4.89, 0, 0], [0, 4.89, 0], [0, 0, 4.86]], "born_charges_e": [{"site": "Ba1", "mean": 2.77, "tensor": [[2.61, 0, 0], [0, 2.61, 0], [0, 0, 3.09]]}, {"site": "Ba2", "mean": 2.73, "tensor": [[2.81, 0, 0], [0, 2.81, 0], [0, 0, 2.56]]}, {"site": "Mn", "mean": 4.7, "tensor": [[4.85, 0, 0], [0, 4.85, 0], [0, 0, 4.42]]}, {"site": "Hf", "mean": 6.3, "tensor": [[6.23, 0, 0], [0, 6.23, 0], [0, 0, 6.43]]}, {"site": "O1", "mean": -3.0, "tensor": [[-2.09, 0, 0], [0, -3.72, -1.28], [0, -1.44, -3.21]]}, {"site": "O2", "mean": -2.75, "tensor": [[-3.32, 0.9, -1.21], [0.9, -2.29, 0.7], [-1.13, 0.66, -2.64]]}]}, "ground_state": {"method": "r²SCAN+U", "program": "dft", "energy_above_hull_meV_per_atom": 33, "magnetic_order": "antiferromagnetic"}, "notes_on_the_results": {"notes": ["Those differ slightly, which adds to the error of any difference between the runs, and can by itself fail a check.", "The field's k-mesh was a little too coarse. So HSE06's response is corrected by half of the change that PBEsol+U shows from that mesh to a converged one, since HSE06's electronic permittivity changed by about that share in our tests. Uncorrected, the mean electronic permittivity is 4.82."]}, "run_times": {"this_property": ["HSE06 single point (30 atoms, 12 k-points, spin-polarised): 37 s on 16 vCPUs (AMD EPYC).", "HSE06 DFPT permittivity and Born charges with their ground state (30 atoms, 12 k-points, spin-polarised): 21 min on 32 vCPUs (AMD EPYC).", "PBEsol+U single point (30 atoms, 24 k-points, spin-polarised): 41 s on 4 vCPUs (AMD EPYC).", "PBEsol+U single point (30 atoms, 96 k-points, spin-polarised): 35 s on 16 vCPUs (AMD EPYC).", "PBEsol+U single point with band energies, 3 runs (30 atoms, 96 k-points, spin-polarised): from 25 s (bands at 10 k-points) to 47 s (bands at 72 k-points) on 16 vCPUs (AMD EPYC), summing to 1.7 min.", "PBEsol+U DFPT permittivity and Born charges with their ground state (30 atoms, 12 k-points, spin-polarised): 3.1 min on 16 vCPUs (AMD EPYC).", "PBEsol+U DFPT permittivity and Born charges with their ground state (30 atoms, 36 k-points, further k-points of its own for the field's response, spin-polarised): 6.0 min on 16 vCPUs (AMD EPYC).", "Together these used 15 vCPU-hours."]}}